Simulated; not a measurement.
{"property": "binding energies and charge levels of a defect pair", "host": "diamond", "formula": "C", "space_group": "Fd-3m", "defect": "Be on a site of C next to an interstitial C", "symbol": "Be_C–C_i", "method": "The defects' values and the gaps are calculated by DFT, and not measured. The main ones are the hybrid HSE06's, with r²SCAN's beside them where those were obtained. The program is the DFT code, a plane-wave PAW code, at 420 eV, with one mean-value k-point in each supercell. In every functional the cell is held at r²SCAN's lattice, and the host's sites and the distances between them are r²SCAN's. At each charge r²SCAN relaxed many starts in the small cell (sites, bonds made or broken, spins and random moves), and the best of those in the main cell. HSE06 then relaxed the best few at the charges that might be stable, with further starts where a carrier might settle on one atom. In the main cell the lowest states' energies add r²SCAN's change from that k-point to a 2×2×2 mesh. Charged cells have Kumagai and Oba's correction (Phys. Rev. B 89, 195205), by our own code, with the static permittivity. Band edges are the perfect crystal's in the same functional, a hybrid's from a coarse mesh plus r²SCAN's change to a fine one, and they aren't shifted to the measured gap. As a check of the size, r²SCAN's lowest structures were relaxed again in the large cell. There is no spin–orbit coupling, dispersion term or vibrational energy. Each run's spin is collinear and fixed. Open shells with no net spin were tried only on dangling bonds in a covalent crystal, or where some moments had turned over by themselves. Holes on separate anions were mostly tried only with parallel spins, so their net spin is undecided.", "known_error": "Against 60 measured levels of pairs, most of them in Si and none a deep one in an oxide, this method's HSE06 missed by 0.09 eV on average and by at most 0.42, so close levels or spins may be in the wrong order, and 14 of the 60 came out metastable or at or beyond a band's edge. Against 18 measured binding energies HSE06 missed by 0.21 eV on average and by at most 0.74, nearly always binding too strongly. Other functionals' values weren't checked against measurements. Levels in wide-gap oxides and nitrides are probably less sure, since they move with the share of exact exchange. The large cell moved about 95% of r²SCAN's levels and bindings by 0.09 eV or less, though it tends to move a layered host's further. Searching 61 defects again, with three times the random moves, found a lower state in HSE06 for 5 of them, by 0.2 to 0.5 eV, and at 7 of 183 stable charges.", "definitions": "The two parts are nearest neighbours of their kinds of site, and an interstitial lies beside its partner or on an atom beside it. A binding energy is the separate parts' energy less the pair's, so it's positive where they attract. At a fixed charge the parts share it in the cheapest way that their counted states allow, which may leave a hole (h⁺) or an electron (e⁻) to the crystal. At a given Fermi level each has its own stable charge, and electrons come and go at that level. A neutral defect is the lowest of its neutral state and its charged ones with their carriers given to the crystal, at the band's edge or self-trapped. Each charge has the lowest sites, shape and spin that were found for it, so a level may join states on unlike sites. Levels are thermodynamic. Stable charges, structures and unlabelled values are HSE06's. A level at or just beyond an edge is of a localised state, and may lie inside the real gap, above all where HSE06's is too narrow. Another functional's values are for the same charges, from its own valence band, and may lie outside its own gap. They're left out where no such state was obtained in it, or its lowest isn't counted. A state isn't counted if a carrier has over 30% of its weight spread on the far half of the atoms, so shallow, hydrogen-like levels are missing, and such a donor or acceptor shows as charged across the gap. Nor is one in which the host breaks down at an extreme charge, by joining its anions with more holes than the parts bring or by further atoms leaving their sites, though most that have a milder charge's shape do count, as do most pairs with v_O at +2. Such states weren't searched in full. A state's energy is its cell's less the perfect cell's, with its electrons exchanged at the valence band's top and no reservoir for its atoms. Its nearest atoms are in Å from its middle. An atom's moment is the spin in its share of the cell, which can be a neighbour's dangling bond's. A small v is a vacancy.", "notes_with_values_in_HSE06_unless_they_name_another_method": ["Some of these results are doubtful; see the notes after them."], "band_gap_eV": {"HSE06": 5.3, "r2SCAN": 4.36}, "binding_energies": {"at_fixed_charge": [{"reaction": "Be_C(+1) + C_i(+1) → Be_C–C_i(+2)", "binding_eV": {"HSE06": 10.67, "r2SCAN": 9.87, "r2SCAN_in_the_large_cell": 9.69}}, {"reaction": "Be_C(-1) + C_i(+1) → Be_C–C_i(0)", "binding_eV": {"HSE06": 6.22, "r2SCAN": 5.9, "r2SCAN_in_the_large_cell": 5.87}}, {"reaction": "Be_C(-2) + C_i(0) → Be_C–C_i(-2)", "binding_eV": {"HSE06": 0.85, "r2SCAN": 0.76, "r2SCAN_in_the_large_cell": 0.76}}], "by_fermi_level_in_HSE06": [{"fermi_level": "the valence band's top", "reaction": "Be_C(+1) + C_i(+1) → Be_C–C_i(+2)", "binding_eV": {"HSE06": 10.67}}, {"fermi_level": "mid-gap", "reaction": "Be_C(-2) + C_i(0) → Be_C–C_i(+2) + 4 e⁻", "binding_eV": {"HSE06": 4.56}}, {"fermi_level": "the conduction band's bottom", "reaction": "Be_C(-2) + C_i(-2) → Be_C–C_i(-2) + 2 e⁻", "binding_eV": {"HSE06": -0.26}}], "between_neutral_defects_in_HSE06": {"binding_eV": {"HSE06": 6.25}, "with_their_carriers_in_the_crystal": []}}, "stable_charges_in_HSE06": [2, 0, -2], "charge_transition_levels": [{"transition": "(+2/0)", "above_valence_band_eV": {"HSE06": 2.81, "r2SCAN": 2.28, "r2SCAN_in_the_large_cell": 2.26}, "below_conduction_band_in_HSE06_eV": 2.5}, {"transition": "(0/-2)", "above_valence_band_eV": {"HSE06": 4.35, "r2SCAN": 3.77, "r2SCAN_in_the_large_cell": 3.76}, "below_conduction_band_in_HSE06_eV": 0.95}], "levels_of_metastable_charges_between": [{"transition": "(+2/+1)", "above_valence_band_eV": {"HSE06": 2.81, "r2SCAN": 2.2, "r2SCAN_in_the_large_cell": 2.17}, "below_conduction_band_in_HSE06_eV": 2.5}, {"transition": "(+1/0)", "above_valence_band_eV": {"HSE06": 2.81, "r2SCAN": 2.37, "r2SCAN_in_the_large_cell": 2.34}, "below_conduction_band_in_HSE06_eV": 2.5}, {"transition": "(0/-1)", "above_valence_band_eV": {"HSE06": 4.36, "r2SCAN": 3.66, "r2SCAN_in_the_large_cell": 3.64}, "below_conduction_band_in_HSE06_eV": 0.94}, {"transition": "(-1/-2)", "above_valence_band_eV": {"HSE06": 4.34, "r2SCAN": 3.88, "r2SCAN_in_the_large_cell": 3.88}, "below_conduction_band_in_HSE06_eV": 0.96}], "parts_alone": {"Be_C": {"stable_charges_in_HSE06": [1, 0, -1, -2], "charge_transition_levels": [{"transition": "(+1/0)", "above_valence_band_eV": {"HSE06": 0.09, "r2SCAN": -0.14, "r2SCAN_in_the_large_cell": -0.05}, "below_conduction_band_in_HSE06_eV": 5.21}, {"transition": "(0/-1)", "above_valence_band_eV": {"HSE06": 1.07, "r2SCAN": 0.73, "r2SCAN_in_the_large_cell": 0.73}, "below_conduction_band_in_HSE06_eV": 4.23}, {"transition": "(-1/-2)", "above_valence_band_eV": {"HSE06": 2.24, "r2SCAN": 1.82, "r2SCAN_in_the_large_cell": 1.84}, "below_conduction_band_in_HSE06_eV": 3.07}]}, "C_i": {"stable_charges_in_HSE06": [1, 0, -1, -2], "charge_transition_levels": [{"transition": "(+1/0)", "above_valence_band_eV": {"HSE06": 1.1, "r2SCAN": 0.59, "r2SCAN_in_the_large_cell": 0.58}, "below_conduction_band_in_HSE06_eV": 4.21}, {"transition": "(0/-1)", "above_valence_band_eV": {"HSE06": 4.23, "r2SCAN": 3.67, "r2SCAN_in_the_large_cell": 3.65}, "below_conduction_band_in_HSE06_eV": 1.08}, {"transition": "(-1/-2)", "above_valence_band_eV": {"HSE06": 5.27, "r2SCAN": 4.73, "r2SCAN_in_the_large_cell": 4.67}, "below_conduction_band_in_HSE06_eV": 0.03}]}}, "states": [{"method": "HSE06, with r²SCAN's change to the finer mesh in its energy", "charge": 2, "stable_for_fermi_levels_eV": [0.0, 2.81], "net_spin_μB": 0, "structure": "One Be lies between the sites, with 10 C at 1.62 to 1.84 Å.", "energy_eV": {"HSE06": -87.6}, "of_which_Kumagai_Oba_correction_eV": 1.386, "nearest_atoms": ["Be 0.00 0.00 0.00", "C 0.94 0.94 -0.94", "C -0.94 -0.94 -0.94", "C 0.94 -0.94 0.94", "C -0.94 0.94 0.94", "C 0.00 1.84 0.00", "C -1.84 0.00 0.00", "C 0.00 0.00 1.84", "C 0.00 0.00 -1.84", "C 1.84 0.00 0.00", "C 0.00 -1.84 0.00"]}, {"method": "HSE06, with r²SCAN's change to the finer mesh in its energy", "charge": 1, "stable_for_fermi_levels_eV": null, "net_spin_μB": 1, "structure": "One Be lies between the sites, with 9 C at 1.55 to 1.92 Å. Of the host's other atoms, these have drawn apart: C–C from 1.54 to 2.14 Å. Its largest moments, in μB, are 0.38 on C and 0.31 on C.", "energy_eV": {"HSE06": -84.791}, "of_which_Kumagai_Oba_correction_eV": 0.376}, {"method": "HSE06, with r²SCAN's change to the finer mesh in its energy", "charge": 0, "stable_for_fermi_levels_eV": [2.81, 4.35], "net_spin_μB": 0, "structure": "One Be lies between the sites, with 9 C at 1.49 to 2.02 Å. Of the host's other atoms, these have drawn apart: C–C from 1.54 to 2.37 Å.", "energy_eV": {"HSE06": -81.986}, "of_which_Kumagai_Oba_correction_eV": 0, "nearest_atoms": ["Be 0.00 0.00 0.00", "C -0.15 1.05 1.05", "C -1.45 -0.35 -0.35", "C -0.46 -1.14 -1.14", "C 0.58 1.74 -0.05", "C 0.58 -0.06 1.75", "C 1.43 0.76 -1.01", "C 1.43 -1.01 0.76", "C 0.51 -0.16 -1.95", "C 0.51 -1.95 -0.16"], "next_state_found": {"method": "HSE06", "higher_by_eV": {"HSE06": 1.6}, "net_spin_μB": 0, "structure": "One Be lies on a 4-fold site of C, with 5 C at 1.53 to 1.81 Å. One C lies 0.75 Å from a 4-fold site of C, with 2 C at 1.26 to 1.35 Å and 1 Be at 1.53 Å. Those two atoms are 1.53 Å apart. Of the host's other atoms, these have drawn apart: C–C from 1.54 to 2.31 Å."}}, {"method": "HSE06, with r²SCAN's change to the finer mesh in its energy", "charge": -1, "stable_for_fermi_levels_eV": null, "net_spin_μB": 1, "structure": "One Be lies on a 4-fold site of C, with 5 C at 1.59 to 1.82 Å. One C lies 0.72 Å from a 4-fold site of C, with 2 C at 1.25 to 1.34 Å and 1 Be at 1.59 Å. Those two atoms are 1.59 Å apart. Of the host's other atoms, these have drawn apart: C–C from 1.54 to 2.35 Å. Its largest moments, in μB, are 0.63 on C.", "energy_eV": {"HSE06": -77.623}, "of_which_Kumagai_Oba_correction_eV": 0.254}, {"method": "HSE06, with r²SCAN's change to the finer mesh in its energy", "charge": -2, "stable_for_fermi_levels_eV": [4.35, 5.3], "net_spin_μB": 0, "structure": "One Be lies on a 4-fold site of C, with 5 C at 1.64 to 1.93 Å. One C lies 0.73 Å from a 4-fold site of C, with 3 C at 1.30 to 1.44 Å and 1 Be at 1.93 Å. Those two atoms are 1.93 Å apart. Of the host's other atoms, these have drawn apart: C–C from 1.54 to 2.20 Å and C–C from 1.54 to 2.07 Å.", "energy_eV": {"HSE06": -73.28}, "of_which_Kumagai_Oba_correction_eV": 1.119, "nearest_atoms": ["Be -0.02 -0.53 -0.80", "C 0.02 0.53 0.80", "C 0.04 1.83 0.85", "C 1.18 0.24 0.17", "C -0.92 0.11 1.82", "C -0.91 0.45 -1.77", "C -0.95 -1.53 0.11", "C 1.00 -1.46 -1.76"], "next_state_found": {"method": "HSE06, with r²SCAN's change to the finer mesh in its energy", "higher_by_eV": {"HSE06": 0.07}, "net_spin_μB": 0, "structure": "One Be lies on a 4-fold site of C, with 4 C at 1.67 to 1.69 Å. One C lies 0.67 Å from a 4-fold site of C, with 3 C at 1.30 to 1.40 Å. Those two atoms are 2.60 Å apart. Of the host's other atoms, these have drawn apart: C–C from 1.54 to 2.15 Å and C–C from 1.54 to 2.27 Å. Its largest moments, in μB, are 0.64 on C and -0.61 on C. With opposed moments it may be a broken-symmetry stand-in, in which case the true spin state and the gaps to other spins may differ."}}, {"method": "HSE06, with r²SCAN's change to the finer mesh in its energy", "charge": -3, "stable_for_fermi_levels_eV": null, "net_spin_μB": 1, "structure": "One Be lies on a 4-fold site of C, with 4 C at 1.66 to 1.69 Å. One C lies 0.73 Å from a 4-fold site of C, with 4 C at 1.34 to 1.58 Å. Those two atoms are 2.60 Å apart. Of the host's other atoms, these have drawn apart: C–C from 1.54 to 2.33 Å, C–C from 1.54 to 2.26 Å and C–C from 1.54 to 2.16 Å. Its largest moments, in μB, are 0.62 on C.", "energy_eV": {"HSE06": -67.578}, "of_which_Kumagai_Oba_correction_eV": 2.463}, {"method": "HSE06, with r²SCAN's change to the finer mesh in its energy", "charge": -4, "stable_for_fermi_levels_eV": null, "net_spin_μB": 0, "structure": "One Be lies on a 4-fold site of C, with 4 C at 1.67 to 1.69 Å. One C lies 0.72 Å from a 4-fold site of C, with 4 C at 1.34 to 1.57 Å. Those two atoms are 2.56 Å apart. Of the host's other atoms, these have drawn apart: C–C from 1.54 to 2.36 Å, C–C from 1.54 to 2.20 Å and C–C from 1.54 to 2.27 Å.", "energy_eV": {"HSE06": -61.075}, "of_which_Kumagai_Oba_correction_eV": 4.445}], "search": {"charges_tried": [-4, -3, -2, -1, 0, 1, 2, 3, 4], "r2SCAN_relaxations_in_the_small_cell": 453, "r2SCAN_relaxations_in_the_main_cell": 36, "HSE06_relaxations": 23}, "host_crystal": {"lattice": "relaxed in r²SCAN", "primitive_cell_Å": ["0.0000 1.7800 -1.7800", "-1.7800 -1.7800 0.0000", "0.0000 1.7800 1.7800"], "atoms_Å": ["C -1.3350 0.4450 -1.3350", "C -0.4450 1.3350 1.3350"], "static_permittivity_in_r2SCAN_xx_yy_zz": [5.8, 5.8, 5.8], "supercells": {"small": {"atoms": 96, "nearest_image_Å": 8.7}, "main": {"atoms": 216, "nearest_image_Å": 10.7, "matrix": [[-3, 0, 3], [-3, 0, -3], [-3, -6, -3]], "k_point": [0.23, -0.23, -0.25]}, "large": {"atoms": 512, "nearest_image_Å": 14.2}}}, "notes_on_the_results": {"notes_with_values_in_HSE06_unless_they_name_another_method": ["Be_C–C_i(+2) is simply an interstitial Be, since the C has taken the site back, so its binding is the gain from that exchange.", "Be_C–C_i(0) is simply an interstitial Be, since the C has taken the site back, so its binding is the gain from that exchange.", "Be_C–C_i(-2) has another spin within 0.1 eV, so its spin is undecided.", "Be_C(0) has another spin within 0.1 eV, so its spin is undecided.", "C_i(0) has another spin within 0.1 eV, so its spin is undecided."]}, "run_times": ["search of many r²SCAN relaxations, four at a time, in the small cell, 14 runs (96 to 97 atoms): 308 to 778 s each on 16 vCPUs (AMD EPYC).", "r²SCAN relaxation, in the main cell, 37 runs: 29 to 139 s each on 8 vCPUs (AMD EPYC).", "HSE06 band edges, in the primitive cell (2 atoms): 8 s on 32 vCPUs (AMD EPYC).", "r²SCAN band edges, in the primitive cell, 2 runs (2 atoms): 6 to 27 s each on 32 vCPUs (AMD EPYC).", "HSE06 relaxation, in the main cell, 24 runs: 4 to 15 s each on one H100.", "r²SCAN single point, in the main cell on 2×2×2 k-points, 26 runs: 36 to 102 s each on 16 vCPUs (AMD EPYC).", "r²SCAN single point, in the main cell, 13 runs: 22 to 61 s each on 8 vCPUs (AMD EPYC).", "r²SCAN relaxation, in the large cell: 44 s on 32 vCPUs (AMD EPYC).", "r²SCAN relaxation, in the large cell, 5 runs: 5 to 9 s each on one H100."]}